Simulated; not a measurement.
{"formula": "LiMnP2S6", "space_group": "C2", "property": "band gap", "method": {"name": "HSE06, without phonons or spin–orbit coupling", "program": "dft", "known_error": "In our tests on 44 magnetic insulators of 3d metals, HSE06 missed the measured gap, mostly an edge of absorption, by 0.7 eV on average, and was usually too wide."}, "notes": ["Whether the gap is direct is judged in the zone of the magnetic cell, which is twice as large as the crystal's primitive cell and folds its bands.", "HSE06 can hold up moments and open a false gap in a compound that is really a metal, as many with one d electron or a mixed valence are.", "The remaining notes are on the crystal's structure and ground state.", "r²SCAN+rVV10 can choose the wrong magnetic order, or give one to a crystal that really has none."], "caution": "The crystal's structure or ground state is in some doubt; see the notes after the results.", "values": {"band_gap_eV": 0.84, "gap_type": "indirect", "least_direct_gap_eV": 1.03}, "structure": {"cell": {"a": 5.895, "b": 10.447, "c": 6.692, "beta": 105.3}, "sites": [["Li", "2a", 0, 0, 0], ["Mn", "2a", 0, 0.6736, 0], ["P", "4c", 0.0572, 0.3366, 0.1686], ["S", "4c", 0.2321, 0.5013, 0.252], ["S", "4c", 0.2391, 0.6737, 0.7642], ["S", "4c", 0.2528, 0.8223, 0.2539]], "relaxed_in": "r²SCAN+rVV10", "starting_structure": "a calculated one, made by putting other elements into a structure from the Materials Project or the Crystallography Open Database and relaxing it with the learned potential PET-OMat"}, "ground_state": {"method": "r²SCAN+rVV10", "program": "dft", "energy_above_hull_meV_per_atom": 9, "band_gap_eV": 0.21, "magnetic_order": "antiferromagnetic"}, "notes_on_the_results": {"notes": ["The remaining notes are on the crystal's structure and ground state.", "Calculated moments can open a gap as narrow as this crystal's in one that is really a metal, as r²SCAN's do in TaSe₂, though a real gap may also be wider."]}, "run_times": {"this_property": ["HSE06 single point with band energies, 2 runs (20 atoms, 24 k-points, bands at 5 k-points, spin-polarised): 30 to 69 s each on 16 vCPUs.", "PBEsol+U single point, 2 runs (20 atoms, 9 k-points, spin-polarised): 11 s each on 4 vCPUs (Intel Xeon).", "PBEsol+U search for the lowest filling of the orbitals (20 atoms, 9 k-points, spin-polarised, light settings): 30 s on 4 vCPUs (Intel Xeon).", "Together these used 30 vCPU-minutes."]}}